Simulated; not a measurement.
{"formula": "AlPS4", "space_group": "P222", "property": "large polarons", "method": {"name": "r²SCAN+rVV10, by Fröhlich's model and Feynman's solution of it, from the band masses, the Born charges and the vibrations at Γ, with the response to a field in r²SCAN", "program": "dft", "known_error": "In our tests on six simple semiconductors and halides, the electrons' coupling lay within 20% of the value that follows from measurements in five (listed by Devreese, arXiv:cond-mat/0004497) and was half of it in CuCl (whose measured phonon we took from memory), and holes, edges of d or f bands and compounds of Pb, Bi or Po weren't tested."}, "notes": ["Masses are in electron masses, at the polar phonons' energy from each band edge, and α is the Fröhlich coupling. The model leaves out short-range forces, which can trap a carrier whatever its α.", "Here k is in the reciprocal vectors of the cell that is given.", "The remaining notes are on the crystal's structure and ground state.", "A real form can lie above another if it is made at high pressure or temperature. DFT can also misrank two forms, as r²SCAN puts rutile above anatase, and hcp Co above bcc.", "The gap in r²SCAN+rVV10 is typically 20 to 30% too narrow, by our tests."], "caution": "Some of these results are doubtful; see the notes after them.", "values": {"electron_frohlich_coupling": null, "electron_polaron_binding_meV": null, "electron_polaron_mass_m_e": null, "hole_frohlich_coupling": 1.19, "hole_polaron_binding_meV": 68, "hole_polaron_mass_m_e": 2.4, "mean_longitudinal_polar_phonon_meV": 57}, "structure": {"cell": {"a": 5.639, "b": 5.643, "c": 9.51}, "sites": [["Al", "1a", 0, 0, 0], ["Al", "1f", 0.5, 0, 0.5], ["P", "1b", 0.5, 0, 0], ["P", "1h", 0.5, 0.5, 0.5], ["S", "4u", 0.275, 0.2076, 0.8816], ["S", "4u", 0.2889, 0.2761, 0.3838]], "relaxed_in": "r²SCAN+rVV10", "starting_structure": "a measured one from the Crystallography Open Database"}, "ground_state": {"method": "r²SCAN+rVV10", "program": "dft", "energy_above_hull_meV_per_atom": 23, "magnetic_order": "none"}, "notes_on_the_results": {"notes": ["ε∞ is 3.81 and ε₀ is 4.91, and 1/ε∞ − 1/ε₀, as a mean over directions, is 0.0574. The longitudinal polar modes that screen most lie between 56 and 73 meV.", "Electrons, at a point near k = (0.5, 0.4, 0): the conductivity mass is 2.4, and α uses ⟨√m⟩² = 2.2. Summed over the polar modes, α is 1.33, and with a mean phonon of 56 meV the length √(ħ/2mω) is 5.6 Å. The polaron is bound by 75.3 meV, and its mass is 3.3. With the band's anisotropy, the coupling adds to the polaron's mass, to first order, as α = 1.71 would in a round band. By direction and band, the masses run from about 0.78 to 11 or more, so one mass stands for them only roughly. So heavy a carrier, with so short a length, may really be a small polaron, which this model doesn't describe. The band is no ellipsoid, and by a rough estimate its warping could change the polaron's mass by a tenth to a fifth. None of these numbers for the electrons counts as a value, since in some directions their band turns back short of the energy at which its mass is fitted, so that the fitted masses jump from one direction to the next, and since in r²SCAN+rVV10 another valley at a point near k = (0.39, 0.5, 0.49), or a flat stretch of the band, lies within 0.05 eV of their edge, and the model leaves that out.", "Holes, at the zone-boundary point k = (0.5, 0, 0): the conductivity mass is 1.9, and α uses ⟨√m⟩² = 1.7. Summed over the polar modes, α is 1.19, and with a mean phonon of 56 meV the length √(ħ/2mω) is 6.2 Å. The polaron is bound by 67.8 meV, and its mass is 2.4. By direction and band, the masses run from about 1.1 to 3.5 or more, so one mass stands for them only roughly.", "Each band within 0.12 eV of an edge is calculated out to 0.4 Å⁻¹ from it, and interpolated smoothly between the calculated directions. The conductivity mass is from the carriers' mean squared speed in those bands, by Boltzmann's weights. Their kT is set to two fifths of the phonons' energy, so that a parabolic band's current would be carried at that energy.", "For the coupling and the range of masses, a band is taken as a parabola in each direction, which understates α and the polaron's mass where it flattens further out. Where it doesn't reach the phonons' energy, the parabola is fitted where it comes nearest to that, and is rough. In the coupling, a split-off band counts by its Boltzmann factor at 300 K, or is left out if it's over 0.04 eV away and flat in some direction. A polaron's mass is the conductivity mass times the factor that Feynman's whole solution gives for the ellipsoid that best fits its band.", "The stiffness against its softest strain is too small, or too uncertain, to tell whether the structure is mechanically stable.", "The remaining notes are on the crystal's structure and ground state.", "Its volume ends 5% larger than in the measured structure from which it began, which is beyond the usual error.", "The crystal lies 23 meV per atom above another structure of this formula, one built by analogy with a form of GaPS₄, in space group P2_1/c."]}, "run_times": {"this_property": ["r²SCAN+rVV10 finite-difference Γ-point phonons with their ground state (12 atoms, 36 k-points): 50 s on 16 vCPUs (AMD EPYC).", "r²SCAN DFPT permittivity and Born charges with their ground state (12 atoms, 36 k-points, further k-points of its own for the field's response): 18 s on 16 vCPUs (AMD EPYC).", "r²SCAN+rVV10 single point with band energies, 2 runs (12 atoms, 36 k-points): 9 s (bands at 56 k-points) and 12 s (bands at 98 k-points) on 16 vCPUs (AMD EPYC).", "r²SCAN+rVV10 single point with band energies, 3 runs (12 atoms, 36 k-points): from 9 s (bands at 7 k-points) to 12 s (bands at 10 k-points) on 4 vCPUs (AMD EPYC), summing to 32 s.", "Together these used 26 vCPU-minutes."]}}